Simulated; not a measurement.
{"material": "amorphous Si₅₃Ca₄₇ oxynitride with 37% N", "nominal_atomic_percent": {"Ca": 20.51, "N": 20.85, "O": 35.5, "Si": 23.13}, "how_its_cells_were_made": "The learned potential PET-MAD-S 1.6 cooled 6 melts of about 97 atoms (starting temperature 3800 to 4200 K) at 84 to 93 K/ps, with its pressure corrected to DFT's, to 45% of their starting temperature, and then to 300 K in a few ps. VASP, in r²SCAN+rVV10 without spin, then relaxed each glass's atoms and volume at 0 K. Springs kept the hot anions from pairing. So fast a quench leaves more disorder than a real glass has, and the composition may really crystallise or unmix.", "cell": "Number 3 of 6. One cell's values scatter about the glass's.", "atoms_in_the_cell": {"Ca": 19, "N": 20, "O": 35, "Si": 23}, "structure": {"method": "A learned potential's quench, last relaxed in r²SCAN+rVV10 by our DFT code.", "cubic_cell_side_angstrom": 10.833, "positions_angstrom": {"Ca": [[3.61, 6.99, 10.61], [6.19, 9.46, 10.8], [1.24, 2.11, 4.28], [1.03, 9.44, 10.54], [6.02, 8.78, 3.92], [1.74, 4.97, 5.93], [0.58, 9.7, 6.86], [4.53, 8.47, 7.55], [4.89, 3.7, 0.29], [10.35, 2.22, 7.92], [6.79, 5.73, 4.58], [9.96, 6.71, 9.38], [9.51, 0.04, 3.09], [4.0, 4.17, 8.14], [7.3, 2.12, 9.32], [1.19, 8.03, 4.21], [9.0, 7.68, 1.82], [7.57, 1.18, 5.79], [10.68, 2.79, 0.54]], "N": [[1.92, 9.97, 2.05], [0.77, 4.91, 0.56], [8.96, 4.51, 4.59], [7.82, 5.67, 6.83], [5.13, 1.76, 4.52], [3.85, 10.72, 7.26], [8.36, 5.64, 10.6], [8.15, 3.16, 7.06], [7.3, 3.21, 0.65], [6.24, 4.41, 8.91], [8.4, 8.54, 6.95], [1.21, 3.16, 9.35], [9.46, 3.92, 2.22], [5.08, 6.24, 3.02], [3.88, 1.98, 9.33], [6.63, 7.3, 8.81], [5.62, 5.99, 0.25], [7.59, 0.42, 1.09], [3.09, 2.62, 6.35], [10.73, 6.48, 2.85]], "O": [[3.57, 8.36, 3.4], [4.1, 8.95, 0.74], [2.95, 1.66, 2.58], [2.66, 6.25, 4.44], [7.78, 10.12, 4.65], [1.19, 7.5, 6.64], [10.22, 9.25, 4.85], [7.47, 5.62, 2.25], [4.63, 10.5, 2.82], [1.63, 0.38, 5.63], [9.27, 0.17, 7.39], [0.31, 7.5, 0.44], [5.37, 1.93, 1.81], [7.57, 2.19, 3.21], [9.69, 1.88, 4.47], [6.03, 7.61, 6.09], [1.19, 5.9, 8.84], [0.42, 1.4, 2.25], [3.36, 6.25, 7.45], [5.91, 0.15, 9.14], [10.55, 4.44, 6.89], [3.2, 4.83, 10.13], [2.51, 8.24, 8.92], [9.87, 9.94, 0.92], [6.74, 8.07, 1.76], [8.15, 7.63, 4.28], [5.63, 1.85, 7.23], [5.58, 4.06, 6.18], [0.75, 4.2, 4.06], [8.22, 9.87, 9.66], [9.46, 1.31, 10.06], [10.39, 8.98, 8.76], [1.58, 0.92, 8.16], [2.49, 6.63, 1.83], [1.8, 1.01, 0.07]], "Si": [[8.9, 3.05, 3.64], [4.52, 1.3, 3.07], [7.21, 7.28, 7.21], [3.5, 9.45, 2.15], [2.64, 0.96, 6.76], [6.76, 5.87, 9.8], [6.14, 6.53, 1.74], [3.51, 6.68, 3.19], [8.99, 9.63, 8.21], [6.86, 4.27, 7.35], [1.59, 4.67, 9.98], [0.85, 6.32, 1.43], [10.31, 4.96, 3.43], [4.77, 2.54, 5.92], [8.86, 0.02, 0.05], [8.17, 4.58, 1.11], [2.04, 7.03, 7.94], [8.67, 8.84, 5.22], [1.8, 0.75, 1.73], [7.03, 1.9, 1.65], [9.05, 4.47, 6.33], [4.74, 0.86, 8.33], [2.22, 1.82, 9.46]]}}, "density": {"method": "The volume that VASP's r²SCAN+rVV10 gave after the learned potential's quench.", "known_error": "It was 4% from the measured density (root mean square) in 45 oxide glasses and dense films.", "g_per_cm3": 2.94}, "thermal_conductivity": {"method": "Calculated by the harmonic theory of Allen and Feldman, in r²SCAN+rVV10 without spin, by our plane-wave PAW DFT code. That relaxed the cell's atoms again at its volume, to 0.003 eV/Å, and found its force constants by perturbation theory, at 500 eV and Γ. They were interpolated to 4×4×4 wavevectors, with the long-ranged forces of the Born charges. A mode's diffusivity sums its couplings to the others by the heat flux, and we gave that sum's delta function a Gaussian's standard deviation of 1.4 meV, which is four spacings of the lower half of the modes. The modes have Bose–Einstein statistics, and the structure is frozen at every temperature. Anharmonicity, the long free paths of sound waves, any electrons' heat and a film's interfaces are left out.", "known_error": "It usually reads low, and it failed its check on films. For about 55 bulk oxide glasses at room temperature, it gave a median 0.8 of the measured value, and 0.65 to 1.1 for eight in ten. About a quarter of those were measured as diffusivities, which we multiplied by our own heat capacities. For 19 oxide and nitride films the median was 0.8 too, but that range was 0.5 to 1.6, and it predicted the changes between one laboratory's films no better than assuming none. In–Zn and In–Ga–Zn oxides read 0.45 to 0.75, and no oxide of Hf or Zr could be checked. Other temperatures are nearly unchecked, and the cold values can be much lower still, as Si₃N₄'s was at 100 K.", "at_300_k_w_per_m_k": 0.907, "along_x_y_and_z_at_300_k_w_per_m_k": [0.894, 0.859, 0.969], "by_temperature_w_per_m_k": {"100 K": 0.467, "150 K": 0.648, "200 K": 0.767, "250 K": 0.848, "300 K": 0.907, "400 K": 0.984, "500 K": 1.03, "600 K": 1.06}}, "dielectric_response": {"method": "Perturbation theory in r²SCAN+rVV10 by our DFT code, on a shifted 2×2×2 mesh, with the ions' part from the harmonic modes at Γ. One soft mode can dominate that part in a cell.", "known_error": "These weren't themselves checked against measurements. In 356 oxide cells both constants were a median 2% above those of a method in VASP, whose static constant erred by about 25% against measured oxides. That one was 1.6 to 1.8 times too high for five of nine films with much La or Zr, and only 0.4 to 0.6 of the four highest measured constants, those of Nb₂O₅, SrTa₂O₆, LaLuO₃ and a bismuth borate.", "electronic_dielectric_constant": 3.23, "static_dielectric_constant": 10.5, "mean_born_charges_e": {"Ca": 2.39, "N": -2.26, "O": -1.97, "Si": 2.98}}, "run_times": ["r²SCAN+rVV10 relaxation, perturbation theory with a field and Allen–Feldman sums in our DFT code (97 atoms): 384 s on 16 vCPUs (AMD EPYC)."]}